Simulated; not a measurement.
{"formula": "Sc5Co2Cu", "space_group": "I4/mcm", "property": "magnetocrystalline anisotropy and orbital moments", "method": {"name": "r²SCAN with spin–orbit coupling, in the projected form, by second variation, summed by tetrahedra, without the spins' canting", "program": "dft", "known_error": "On 20 ferromagnetic metals in our tests, given their measured structures and orders, it had the measured easy direction for 16 and the anisotropy constant within a factor of two for 10, but another order can reverse its sign. r²SCAN has no unique form for spins that can tilt. On 60 random magnets with small cells, in the DFT code but with smearing, older PAW data and coarser k-meshes, the spin–orbit part in its multicollinear form, which we trust less, differed from the projected form's by a median of 21%, and had the other sign for 6."}, "notes": ["The anisotropy is for 0 K, and includes the dipolar energy. We haven't tested the orbital moments against measurements.", "An element's sites are numbered as they come in the structure.", "The remaining notes are on the crystal's structure and ground state.", "r²SCAN puts the magnetic metals Cr, Fe and Co too low in energy beside many of their compounds, so one that has been made can seem unstable, most of all where that element is among its competing phases."], "caution": "The crystal's structure or ground state is in some doubt; see the notes after the results.", "values": {"anisotropy_constant_MJ_per_m3": 0.12, "anisotropy_energy_meV_per_magnetic_atom": 0.056, "easy_axis": "c", "direction_is_clear_of_the_k_point_error": true, "orbital_moments_μB": {"spins along c": {"Sc1": -0.002, "Sc2": -0.002, "Co": 0.031, "Cu": -0.004}, "spins along a": {"Sc1": -0.006, "Sc2": -0.003, "Co": 0.03, "Cu": -0.003}}}, "structure": {"cell": {"a": 7.094, "c": 11.634}, "sites": [["Sc", "4c", 0, 0, 0], ["Sc", "16l", 0.1587, 0.6587, 0.1399], ["Co", "8h", 0.3633, 0.8633, 0], ["Cu", "4a", 0, 0, 0.25]], "relaxed_in": "r²SCAN", "starting_structure": "a calculated one from the Alexandria database"}, "ground_state": {"method": "r²SCAN", "program": "dft", "energy_above_hull_meV_per_atom": 72, "magnetic_order": "ferromagnetic"}, "notes_on_the_results": {"notes": ["Spin–orbit coupling is added to the collinear state by second variation. In r²SCAN the spin moments within atomic spheres are Sc1 −0.10, Sc2 −0.08, Co 0.64 μB.", "The easy axis is c. Spins at right angles to it, along a, cost 0.056 meV per magnetic atom more, so K = 0.123 MJ/m³, to within about 0.013 from the k-points and how they are summed.", "In meV per magnetic atom, the energy along a less that along c is made of +0.044 from spin–orbit coupling in second variation with smearing, +0.012 from removing the smearing and +0.000 from the dipolar fields between the atoms (without a sample's shape). Half the change in each element's spin–orbit energy is Sc −0.001, Co +0.049, Cu −0.006. That splits what two elements cause together equally between them, and would add up to the first part if second order were exact.", "Orbital moments are means over a site's atoms, projected on orthogonalised (Löwdin) atomic orbitals, in second variation, and positive where parallel to the atom's spin.", "The dipolar part is summed over the spin density of the run without spin–orbit coupling. It leaves out each atom's field on itself, taking an atom to be all the points that lie nearest to it. With touching spheres as the atoms, it would be −0.001 meV per magnetic atom, in place of +0.000.", "In its projected form, r²SCAN sees the spin density only along the direction that is being tested, so a tilt of the spins away from that direction has no exchange field. Symmetry lets the spins cant when they lie along some of these directions. The projected form leaves out the energy of that canting, which can exceed the whole anisotropy, and reverse its sign.", "The finest k-mesh has 1,024 points. The directions' energies are summed on it by tetrahedra, which have no smearing but converge more slowly with the k-mesh. The density, the spin and orbital moments and the elements' shares have a Gaussian smearing of 0.1 eV. The PAW data and the cutoff, of 561 eV, are the defaults of the DFT code.", "The remaining notes are on the crystal's structure and ground state.", "DFT often gives a metal weak moments that the real one lacks, so this one's may not be real."]}, "run_times": {"this_property": ["r²SCAN single point (16 atoms, 128 k-points, spin-polarised): 64 s on 4 vCPUs (Intel Xeon).", "NumPy and SciPy, dipolar sum over the spin density: 16 s on 4 vCPUs (Intel Xeon).", "r²SCAN single point with force-theorem magnetic anisotropy, continued from the converged state, 2 runs (16 atoms, 128 k-points, spin-polarised): 91 s and 5.4 min (1,024-point k-mesh for the non-self-consistent bands) on 4 vCPUs (Intel Xeon).", "Together these used 33 vCPU-minutes."]}}